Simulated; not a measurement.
{"formula": "MgHg2S3", "space_group": "Imm2", "property": "Seebeck coefficient against doping and temperature", "of": {"carriers": "electrons"}, "method": {"name": "Boltzmann equation at a constant relaxation time, on r²SCAN's bands with spin–orbit coupling and without rVV10", "program": "The DFT code and BoltzTraP2 26.3.1", "known_error": "In our tests on 18 doped crystals with gaps under 1 eV in r²SCAN, it missed 76 measured coefficients by 24 μV/K in the median, and nine in ten by under 100."}, "notes": ["BoltzTraP2 interpolated the bands from 338 k-points that symmetry leaves distinct, and misses further points near the edges by about 2 meV.", "Each mass is that of one parabolic band with as many electrons and the same conductivity or Seebeck coefficient. Those are of the electrons alone, and count the undoped crystal's own among them.", "The values without an axis are for grains of all orientations side by side.", "While one sign of carrier conducts, the coefficient depends on how the relaxation time changes with energy, and not on its length. The second set of values has scattering in proportion to the density of states, which in doped crystals missed measurements by more, nearly always falling short, and sometimes had the wrong sign.", "The highest power factor is sought among the dopings of 10¹⁷ to 10²¹ per cm³ that give the coefficient the carriers' own sign, and leave the Fermi level within 0.5 eV of the gap.", "Doping only moves the Fermi level in the static crystal's bands, which is crude at 10²¹ per cm³. Phonon drag and polarons are left out, and whether the crystal can be so doped or so heated isn't calculated.", "The remaining notes are on the crystal's structure and ground state.", "Without spin–orbit coupling, a narrow gap in r²SCAN+rVV10 of a compound of Sb, Te, Hg or Tl can be too wide as well as too narrow."], "caution": "Some of these results are doubtful; see the notes after them.", "structure": {"cell": {"a": 4.125, "b": 12.313, "c": 5.781}, "sites": [["Mg", "2a", 0, 0, 0], ["Hg", "4d", 0, 0.3348, 0.0057], ["S", "2b", 0, 0.5, 0.2739], ["S", "4d", 0, 0.161, 0.2455]], "relaxed_in": "r²SCAN+rVV10", "starting_structure": "a calculated one from the Alexandria database"}, "values": {"net_doping_per_cm3": [1e+18, 1e+19, 1e+20, 1e+21], "seebeck_coefficient_microvolt_per_K": {"300 K": [-244, -89, -26, null], "600 K": [-337, -158, -52, null], "900 K": [-392, -209, -77, null]}, "seebeck_coefficient_with_scattering_by_density_of_states_microvolt_per_K": {"300 K": [-192, -51, -5, null], "600 K": [-277, -103, -13, null], "900 K": [-329, -145, -24, null]}, "seebeck_coefficient_by_axis_microvolt_per_K": {"a": {"300 K": [-244, -89, -26, null], "600 K": [-336, -157, -52, null], "900 K": [-390, -208, -77, null]}, "b": {"300 K": [-244, -89, -26, null], "600 K": [-337, -158, -52, null], "900 K": [-393, -208, -77, null]}, "c": {"300 K": [-245, -90, -26, null], "600 K": [-338, -159, -52, null], "900 K": [-393, -210, -78, null]}}, "conductivity_over_relaxation_time_1e18_per_ohm_m_s": {"300 K": [0.19, 1.7, 11, null], "600 K": [0.17, 1.6, 11, null], "900 K": [0.15, 1.4, 11, null]}, "conductivity_over_relaxation_time_by_axis_1e18_per_ohm_m_s": {"a": {"300 K": [0.21, 1.9, 12, null], "600 K": [0.19, 1.7, 12, null], "900 K": [0.17, 1.6, 12, null]}, "b": {"300 K": [0.18, 1.6, 11, null], "600 K": [0.16, 1.5, 10, null], "900 K": [0.15, 1.4, 10, null]}, "c": {"300 K": [0.17, 1.6, 11, null], "600 K": [0.16, 1.5, 11, null], "900 K": [0.14, 1.4, 10, null]}}, "undoped_seebeck_coefficient_microvolt_per_K": {"600 K": -552, "900 K": -360}, "undoped_seebeck_coefficient_with_scattering_by_density_of_states_microvolt_per_K": {"600 K": -789, "900 K": -518}, "undoped_seebeck_coefficient_by_axis_microvolt_per_K": {"a": {"600 K": -384, "900 K": -264}, "b": {"600 K": -740, "900 K": -466}, "c": {"600 K": -604, "900 K": -386}}, "undoped_conductivity_over_relaxation_time_1e18_per_ohm_m_s": {"600 K": 0.00045, "900 K": 0.019}, "undoped_conductivity_over_relaxation_time_by_axis_1e18_per_ohm_m_s": {"a": {"600 K": 0.00055, "900 K": 0.023}, "b": {"600 K": 0.00038, "900 K": 0.016}, "c": {"600 K": 0.0004, "900 K": 0.017}}, "undoped_carriers_of_each_sign_per_cm3": {"600 K": 2200000000000000.0, "900 K": 1e+17}, "fermi_level_above_the_conduction_band_bottom_eV": {"300 K": [0.0, 0.11, 0.41, null], "600 K": [-0.07, 0.08, 0.4, null], "900 K": [-0.16, 0.04, 0.39, null]}, "conductivity_mass_in_electron_masses": {"300 K": [0.15, 0.17, 0.25, null], "600 K": [0.17, 0.18, 0.25, null], "900 K": [0.18, 0.19, 0.26, null]}, "seebeck_mass_in_electron_masses": {"300 K": [0.14, 0.15, 0.19, null], "600 K": [0.15, 0.15, 0.19, null], "900 K": [0.16, 0.16, 0.19, null]}, "highest_power_factor_over_relaxation_time_1e10_W_per_m_K2_s": {"300 K": 1.4, "600 K": 4.0, "900 K": 7.2}, "doping_at_that_power_factor_per_cm3": {"300 K": 4e+18, "600 K": 1e+19, "900 K": 3e+19}, "seebeck_coefficient_at_that_power_factor_microvolt_per_K": {"300 K": -135, "600 K": -133, "900 K": -134}, "gap_of_these_bands_eV": 0.96}, "ground_state": {"method": "r²SCAN+rVV10", "program": "dft", "energy_above_hull_meV_per_atom": 54, "magnetic_order": "none"}, "notes_on_the_results": {"notes": ["The bands have a gap of 0.96 eV, against a gap of 0.97 eV without spin–orbit coupling.", "Within 0.3 eV of their bottom, the conduction bands have minima at Γ (one valley).", "The undoped values hang on the gap, and the coefficient above all on the assumption that electrons and holes have the same relaxation time. At 600 K they hold only for a perfect crystal, since a real one's defects can outnumber so few carriers. At 600 K the coefficient can be tens of μV/K off, since the sums count no state over 18 kT from the Fermi level. At 300 K the gap is too wide for the sums to give them.", "A null Seebeck coefficient at one doping is where the Fermi level would lie over 0.5 eV beyond the gap, which wasn't calculated."]}, "run_times": {"this_property": ["r²SCAN single point, 2 runs (6 atoms): 4 s (64 k-points) and 12 s (243 k-points) on 4 vCPUs (Intel Xeon 6975P-C).", "r²SCAN single point with band energies (6 atoms, 144 k-points, bands at 162 k-points): 7 s on 16 vCPUs (AMD EPYC).", "r²SCAN single point with band energies (6 atoms, 144 k-points, bands at 4 k-points): 7 s on 4 vCPUs (Intel Xeon Platinum 8488C).", "r²SCAN+SOC single point with band energies, 4 runs (6 atoms, 135 k-points): from 9 s (bands at 30 k-points) to 26 s (bands at 140 k-points) on 16 vCPUs (AMD EPYC), summing to 72 s.", "BoltzTraP2, band interpolation and Boltzmann transport (6 atoms, 10 bands, 338 irreducible k-points): 22 s on 4 vCPUs (AMD EPYC).", "BoltzTraP2, band interpolation and search for valleys (6 atoms, 10 bands, 338 irreducible k-points): 18 s on 4 vCPUs (AMD EPYC).", "Together these used 25 vCPU-minutes."]}}